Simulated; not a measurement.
{"formula": "OsSi2", "space_group": "C2/m", "property": "relaxed structure and formation energy", "method": {"name": "r²SCAN", "program": "our DFT code", "known_error": "On alloys and other crystals with few anions or none in our tests, it missed measured formation enthalpies by 0.05 eV per atom and volumes by 1.5% on average. Its competing phases and elements may have used any of our builds. Put on one zero, their energies agreed within 0.13 meV per atom in nine of ten, but about one magnetic run in fifty ended in another state."}, "notes": ["A learned potential took the relaxation's first steps, and DFT finished it. No distortion of lower symmetry was looked for, except any that an order of spins or orbitals brings, so the crystal may be unstable against one.", "The values with spin–orbit coupling rest on a further run, with no atom moved. All the others leave it out. In our tests on six compounds, our DFT code and VASP differed by 0.01 eV per atom on average in the coupling's effect on the formation energy.", "The hull is built from a list of measured and predicted phases of these elements, in the same method. Most of those were relaxed by a learned potential and then loosely by DFT, which in a few left the potential's cell as it was.", "In our tests the cohesive energies of 22 transition metals missed by 0.4 eV per atom on average, and a compound carries its elements' errors in proportion.", "A label such as Si1 counts that element's sites, in the structure's order.", "The formation energy is relative to hcp Os and diamond Si.", "A real form can lie above another if it is made at high pressure or temperature. DFT can also misrank two forms, as r²SCAN puts rutile above anatase, and hcp Co above bcc."], "caution": "Some of these results are doubtful; see the notes after them.", "structure": {"cell": {"a": 8.643, "b": 2.997, "c": 7.485, "beta": 118.93}, "sites": [["Os", "4i", 0.1552, 0, 0.2022], ["Si", "4i", 0.1421, 0, 0.5282], ["Si", "4i", 0.394, 0, 0.101]], "relaxed_in": "r²SCAN", "before_relaxation": {"source": "a calculated one from the Materials Project", "space_group": "C2/m", "cell": {"a": 8.643, "b": 3, "c": 7.486, "beta": 118.93}, "sites": [["Os", "4i", 0.1555, 0, 0.2025], ["Si", "4i", 0.1418, 0, 0.5281], ["Si", "4i", 0.3942, 0, 0.1012]]}}, "values": {"formation_energy_eV_per_atom": -0.408, "energy_above_hull_meV_per_atom": 72, "cohesive_energy_eV_per_atom": 6.23, "band_gap_eV": 0.0, "states_at_fermi_level_per_eV_per_atom": 0.09, "unenhanced_sommerfeld_coefficient_mJ_per_K2_per_mol_of_atoms": 0.21, "density_g_per_cm3": 9.64, "volume_Å3_per_atom": 14.14, "magnetic_order": "none", "formation_energy_with_spin_orbit_eV_per_atom": -0.387, "band_gap_with_spin_orbit_eV": 0.0, "states_at_fermi_level_with_spin_orbit_per_eV_per_atom": 0.08, "dimensions_of_bonding": 3, "is_polar": false, "nearest_neighbours_Å": {"Si–Si": 2.28, "Os–Si": 2.44}, "neighbours": {"Os": "8 Si at 2.44 to 2.58 Å and 3 Os (1 at 2.92 and 2 at 3.00 Å)", "Si1": "3 Si (1 at 2.28 and 2 at 2.58 Å) and 3 Os (2 at 2.44 and 1 at 2.50 Å)", "Si2": "5 Os (2 at 2.50, 1 at 2.52 and 2 at 2.58 Å) and 3 Si (2 at 2.66 and 1 at 2.88 Å)"}, "lowest_mixture_of_other_formulas": [{"formula": "Os2Si3", "space_group": "Pbcn", "share_of_atoms": 0.833, "formation_energy_eV_per_atom": -0.449, "structure_is_from": "the Materials Project"}, {"formula": "Si", "share_of_atoms": 0.167}], "energy_above_that_mixture_meV_per_atom": -34}, "measured": ["Measured on OsSi2 (orthorhombic, Cmce): band gap 1.4 eV.", "Measured on OsSi2 (Cmce): band gap 1.4 eV (approximate, from intrinsic conduction, high-temperature resistivity).", "Measured on OsSi2 (orthorhombic, Cmce): density 9.66 g/cm³.", "Measured on OsSi2 (Cmce): formation enthalpy -24.6 kcal/mol (298 K).", "Measured on OsSi2 (Cmce): formation enthalpy -114.7 kJ/mol."], "notes_on_the_results": {"notes": ["The states at the Fermi level are averaged over about 0.1 eV. Its bands overlap so little that this average may be what gives it most of them, so they and the Sommerfeld coefficient are only rough.", "The crystal lies 72 meV per atom above another structure of this formula, one from the Materials Project in space group Cmce. That structure has a formation energy of −0.479 eV per atom and 14.1 Å³ per atom, and is listed with 24 atoms in its primitive cell. On its own mesh of k-points, that structure's gap is 1.1 eV in r²SCAN. The Materials Project or the COD lists a sample in that space group.", "The relaxed crystal is itself among the listed phases, one from the Materials Project, and the Materials Project or the COD lists a sample in its space group.", "No lower state came from starting with parallel spins.", "It has no gap, as the valence and conduction bands overlap, by at least 0.16 eV.", "With spin–orbit coupling it has no gap, as the valence and conduction bands overlap by at least 0.11 eV. Without it there is none, as they overlap by at least 0.16 eV. The two overlaps come from different k-points, so a change in them needn't all be the coupling's.", "Its bands, in r²SCAN, touch or overlap only slightly, and that functional can close a real gap."]}, "run_times": {"relaxation_and_ground_state": ["Our DFT code, r²SCAN single point, 5 runs (6 atoms): from 6 s (384 k-points, light settings) to 14 s (1,080 k-points) on 4 vCPUs (AMD EPYC), summing to 50 s.", "Our DFT code, r²SCAN relaxation (6 atoms, 240 k-points, 6 steps): 16 s on 4 vCPUs (AMD EPYC).", "Our DFT code, r²SCAN relaxation (6 atoms, 525 k-points, 4 steps): 7 s on 16 vCPUs (AMD EPYC).", "Our DFT code, r²SCAN single point with band energies, 2 runs (6 atoms, 540 k-points): 8 s (bands at 733 k-points) and 17 s (bands at 2,483 k-points) on 16 vCPUs (AMD EPYC).", "Our DFT code, r²SCAN single point with band energies, 2 runs (6 atoms, 540 k-points): 9 s (bands at 38 k-points) and 10 s (bands at 15 k-points) on 4 vCPUs (AMD EPYC).", "Our DFT code, r²SCAN single point with density of states (6 atoms, 240 k-points, 1,920-point k-mesh for the density of states): 7 s on 16 vCPUs (AMD EPYC).", "Our DFT code, r²SCAN+SOC single point with density of states (6 atoms, 240 k-points, 1,920-point k-mesh for the density of states): 41 s on 16 vCPUs (AMD EPYC).", "Our DFT code, r²SCAN+SOC single point with band energies (6 atoms, 240 k-points, bands at 14 k-points): 7 s on 16 vCPUs (AMD EPYC).", "Together these used 29 vCPU-minutes."]}}